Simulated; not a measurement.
{"formula": "La8InGa2", "space_group": "Immm", "property": "relaxed structure and formation energy", "method": {"name": "r²SCAN", "program": "dft", "known_error": "On alloys and other crystals with few anions or none in our tests, it missed measured formation enthalpies by 0.05 eV per atom and volumes by 1.5% on average. Its competing phases and elements may have used any of our builds. Put on one zero, their energies agreed within 0.13 meV per atom in nine of ten, but about one magnetic run in fifty ended in another state."}, "notes": ["A learned potential took the relaxation's first steps, and DFT finished it. No distortion of lower symmetry was looked for, except any that an order of spins or orbitals brings, so the crystal may be unstable against one.", "The hull is built from a list of measured and predicted phases of these elements, in the same method. Most of those were relaxed by a learned potential and then loosely by DFT, which in a few left the potential's cell as it was.", "The states at the Fermi level are averaged over about 0.1 eV.", "A label such as La1 counts that element's sites, in the structure's order.", "The formation energy is relative to double hcp La, tetragonal In and α-Ga.", "Our list of phases has no other structure of this formula, so none was compared."], "values": {"formation_energy_eV_per_atom": -0.341, "energy_above_hull_meV_per_atom": 75, "cohesive_energy_eV_per_atom": 3.93, "band_gap_eV": 0.0, "states_at_fermi_level_per_eV_per_atom": 0.97, "unenhanced_sommerfeld_coefficient_mJ_per_K2_per_mol_of_atoms": 2.28, "density_g_per_cm3": 6.59, "volume_Å3_per_atom": 31.3, "magnetic_order": "none", "dimensions_of_bonding": 3, "is_polar": false, "nearest_neighbours_Å": {"La–La": 2.96, "La–Ga": 3.25, "La–In": 3.45}, "neighbours": {"La1": "7 La (1 at 2.96, 4 at 3.52 and 2 at 3.78 Å), 2 Ga at 3.37 Å and 2 In at 3.87 Å", "La2": "2 Ga at 3.45 Å, 2 In at 3.45 Å and 8 La (4 at 3.50, 2 at 3.58 and 2 at 3.78 Å) [cuboctahedron]", "La3": "3 Ga (2 at 3.25 and 1 at 3.37 Å), 1 In at 3.45 Å and 8 La at 3.50 to 3.96 Å", "In": "12 La (8 at 3.45 and 4 at 3.87 Å) [cuboctahedron]", "Ga": "10 La (4 at 3.25, 4 at 3.37 and 2 at 3.45 Å)"}, "lowest_mixture_of_other_formulas": [{"formula": "La3Ga", "space_group": "P2_1/c", "share_of_atoms": 0.455, "formation_energy_eV_per_atom": -0.38, "structure_is_from": "our own calculations"}, {"formula": "La3In", "space_group": "P6_3/mmc", "share_of_atoms": 0.364, "formation_energy_eV_per_atom": -0.392, "structure_is_by_analogy": true}, {"formula": "La5Ga3", "space_group": "P4/ncc", "share_of_atoms": 0.182, "formation_energy_eV_per_atom": -0.557, "structure_is_from": "the Materials Project"}], "energy_above_that_mixture_meV_per_atom": 75}, "structure": {"cell": {"a": 5, "b": 8.861, "c": 15.545}, "sites": [["La", "4g", 0, 0.3327, 0], ["La", "4i", 0, 0, 0.1525], ["La", "8l", 0, 0.2237, 0.344], ["In", "2b", 0, 0.5, 0.5], ["Ga", "4j", 0.5, 0, 0.305]], "relaxed_in": "r²SCAN", "before_relaxation": {"source": "a calculated one from the Alexandria database", "space_group": "Immm", "cell": {"a": 5.071, "b": 8.936, "c": 15.259}, "sites": [["La", "4g", 0, 0.329, 0], ["La", "4i", 0, 0, 0.1505], ["La", "8l", 0, 0.2214, 0.3419], ["In", "2b", 0, 0.5, 0.5], ["Ga", "4j", 0.5, 0, 0.3052]]}}, "notes_on_the_results": {"notes": ["The La₃In in the mixture lies 6 meV per atom below a measured form, which is in space group Pm-3m (COD 1538828).", "No lower state came from starting with parallel or opposed spins."]}, "run_times": {"relaxation_and_ground_state": ["The learned potential PET-MAD, first guess at the structure, which DFT may not use (11 atoms): 21 s on 4 vCPUs (AMD EPYC).", "r²SCAN single point, 12 runs (11 atoms): from 24 s (96 k-points, light settings) to 2.1 min (96 k-points, spin-polarised, light settings) on 4 vCPUs (Intel Xeon), summing to 13 min.", "r²SCAN single point, 5 runs: from 20 s (11 atoms, 300 k-points) to 53 s (11 atoms, 96 k-points, spin-polarised, light settings) on 16 vCPUs (Intel Xeon), summing to 2.8 min.", "r²SCAN relaxation (11 atoms, 120 k-points, 6 steps): 8 s on 16 vCPUs (AMD EPYC).", "r²SCAN single point with band energies (11 atoms, 135 k-points, bands at 136 k-points): 24 s on 16 vCPUs (Intel Xeon).", "Together these used 1.8 vCPU-hours."]}}